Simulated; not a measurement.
{"formula": "SrMnF5", "space_group": "C2/c", "property": "lattice thermal conductivity", "of": {"temperature_K": 600}, "method": {"name": "the phonons' Boltzmann equation by relaxation times, with three-phonon and isotope scattering but none by spins, and wave-like tunnelling between branches, on forces from r²SCAN+U", "program": "The DFT code and phono3py 4.13, with our own scripts for the force constants", "known_error": "In our tests near 300 K, some in PBEsol, crystals that were too anharmonic for this method or had imaginary modes came out at 0.3 to 4 times the measured value."}, "notes": ["The crystal is taken as perfectly ordered, and any mixing of its elements on one kind of site, as in a solid solution, would usually lower the conductivity, and greatly if their masses differ widely.", "The forces are those of the antiferromagnetic state that was calculated, at 0 K. Heat that the spins carry is left out, and so is their scattering of phonons. That scattering would lower the lattice's part, above all where the spins are disordered. In our test at 300 K, MnF₂, MnO and MnTe, and NiO and Fe₂O₃ with a U, came out at 0.7 to 1.4 times their measured conductivities, but Cr₂O₃ at 3.4 times.", "An element's sites are numbered in the order in which the structure lists them.", "Wavevectors q are in the reciprocal axes of the conventional cell.", "The remaining notes are on the crystal's structure and ground state.", "In our tests on five chlorides and bromides, the gap in r²SCAN with a U was up to 1.5 eV too narrow. We have tested no fluoride, whose gap may be several eV too narrow.", "r²SCAN+U can choose the wrong magnetic order, or give one to a crystal that really has none."], "caution": "Some of these results are doubtful; see the notes after them.", "structure": {"cell": {"a": 9.361, "b": 6.555, "c": 8.163, "beta": 115.99}, "sites": [["Sr", "4e", 0, 0.4528, 0.25], ["Mn", "4a", 0, 0, 0], ["F", "4e", 0, 0.075, 0.25], ["F", "8f", 0.008, 0.2889, 0.9729], ["F", "8f", 0.2166, 0.0124, 0.6103]], "relaxed_in": "r²SCAN+U (U = 1.7 eV on Mn)", "starting_structure": "a calculated one, made by putting other elements into a structure from the Materials Project or the Crystallography Open Database and relaxing it with the learned potential PET-OMat"}, "values": {"conductivity_W_per_m_K": null}, "ground_state": {"method": "r²SCAN+U", "program": "dft", "energy_above_hull_meV_per_atom": 0, "magnetic_order": "antiferromagnetic"}, "notes_on_the_results": {"notes": ["The conductivity isn't settled, since the fitted force constants give imaginary phonons, among them one of 10i cm⁻¹ at q = (1/2, 1/2, 0) (in the Brillouin zone of C2/c), with 100% of its kinetic energy on F (58% on F3 and 29% on F1), which may be the fit's error or a real instability.", "With the imaginary modes simply left out, phono3py gives 0.96 W/(m K) at 600 K, as a mean over directions, with principal values from 0.81 to 1.1. That is by relaxation times and tunnelling, and without four-phonon scattering. It may be far off, and counts as no value. In our test in DFT, five real crystals with modes of up to 110i cm⁻¹ came out at 0.3 to 1.9 times their measured conductivities.", "In its harmonic spectrum, by frozen waves, a mode at Γ or on the zone's boundary is too soft, beside the calculation's noise, to be sure of its frequency or that it's real."]}, "run_times": {"this_property": ["Drawing of randomly displaced supercells: 2 s on 4 vCPUs (AMD EPYC).", "r²SCAN+U single point, 102 runs (spin-polarised): from 13 s (42 atoms, 6 k-points) to 49 s (70 atoms, 9 k-points) on 16 vCPUs (AMD EPYC), summing to 42 min.", "r²SCAN+U single point, 2 runs (42 atoms, 4 k-points, spin-polarised): 27 to 28 s each on 4 vCPUs (AMD EPYC).", "PBEsol+U single point, 4 runs (14 atoms, spin-polarised): from 10 s (30 k-points, light settings) to 17 s (48 k-points) on 4 vCPUs (AMD EPYC), summing to 53 s.", "PBEsol+U single point (14 atoms, 189 k-points, spin-polarised): 17 s on 16 vCPUs (AMD EPYC).", "PBEsol+U search for the lowest filling of the orbitals, 2 runs (14 atoms, 15 k-points, spin-polarised, light settings): 7 s each on 4 vCPUs (AMD EPYC).", "PBEsol+U relaxation (14 atoms, 48 k-points, spin-polarised, 6 steps): 12 s on 16 vCPUs (AMD EPYC).", "PBEsol+U single point with band energies, 2 runs (14 atoms, 189 k-points, spin-polarised): 20 s (bands at 96 k-points) and 32 s (bands at 178 k-points) on 16 vCPUs (AMD EPYC).", "PBEsol+U DFPT permittivity and Born charges with their ground state (14 atoms, 75 k-points, further k-points of its own for the field's response, spin-polarised): 44 s on 16 vCPUs (AMD EPYC).", "phono3py, harmonic phonons, after a fit of force constants to given forces (14 atoms, 630 q-points): 68 s on 16 vCPUs (Intel Xeon).", "phono3py, phonon Boltzmann transport by relaxation times with three-phonon scattering, after a fit of force constants to given forces (14 atoms, 630 q-points): 3.4 min on 16 vCPUs (Intel Xeon).", "Together these used 13 vCPU-hours."]}}